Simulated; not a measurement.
{"formula": "Cu3NiO(PO4)2", "space_group": "P2_1/c", "property": "infrared spectrum", "method": {"name": "r²SCAN+U (U = 2.4 eV on Ni), from the harmonic vibrations at Γ and the Born charges, with those charges from Berry phases, and with the electronic permittivity in HSE06", "program": "dft", "known_error": "In our tests of r²SCAN on 200 measured infrared and Raman lines of 41 crystals, half of the frequencies were within 1.6% and nine in ten within 7%, soft ones worst, but no intensity was compared with a measurement; none of those tests was on a magnet."}, "notes": ["In our tests HSE06's electronic permittivity was 5% below the measured one in MnO, and 7 to 25% below PBEsol+U's in four oxides.", "By symmetry, the optical modes are 45Ag + 45Bg, seen in Raman spectra alone; and 44Au + 43Bu, seen in infrared spectra alone.", "Only a few kinds of bond are examined in naming a mode's motion, so it may also stretch others.", "The lines are at their harmonic, transverse frequencies. Stability away from Γ wasn't calculated. Intensities are areas, averaged over directions and for a mole of the formula as it's written. A relative one has the largest as 100, and is null where symmetry forbids the line. Brackets give the direction of the field that is absorbed. Only the main shares of the kinetic energy are given.", "The remaining notes are on the crystal's structure and ground state.", "r²SCAN binds monovalent Cu in oxides too weakly against divalent Cu and the metal, by about 0.1 eV for each Cu atom in our test against measurement. So it makes Cu₂O unstable against CuO and Cu, though the real one is stable.", "r²SCAN+U can choose the wrong magnetic order, or give one to a crystal that really has none."], "caution": "Some of these results are doubtful; see the notes after them.", "structure": {"cell": {"a": 8.204, "b": 9.85, "c": 9.764, "beta": 126.4}, "sites": [["Cu", "4e", 0.0761, 0.0495, 0.4006], ["Cu", "4e", 0.2592, 0.1883, 0.2515], ["Cu", "4e", 0.4211, 0.6077, 0.876], ["Ni", "4e", 0.2684, 0.6456, 0.5018], ["P", "4e", 0.0323, 0.1573, 0.8638], ["P", "4e", 0.389, 0.5981, 0.2474], ["O", "4e", 0.0033, 0.7527, 0.2841], ["O", "4e", 0.1076, 0.0181, 0.8519], ["O", "4e", 0.1642, 0.5617, 0.1089], ["O", "4e", 0.1664, 0.636, 0.6548], ["O", "4e", 0.1792, 0.2354, 0.0291], ["O", "4e", 0.3201, 0.0618, 0.4212], ["O", "4e", 0.4146, 0.6784, 0.3943], ["O", "4e", 0.4499, 0.6911, 0.1551], ["O", "4e", 0.486, 0.5307, 0.6958]], "relaxed_in": "r²SCAN+U (U = 2.4 eV on Ni)", "starting_structure": "a calculated one from the Materials Project"}, "values": {"infrared_active_lines": 87, "strongest_line_cm-1": 997, "its_intensity_km_per_mol": 1049, "total_intensity_km_per_mol": 10076, "highest_polar_longitudinal_frequency_cm-1": 1169, "lines": [{"frequency_cm-1": 71, "symmetry": "Ag", "relative_intensity": null, "raman_active": true, "kinetic_energy": "Cu 74%, O 18%"}, {"frequency_cm-1": 78, "symmetry": "Au (∥ b)", "relative_intensity": 1, "raman_active": false, "kinetic_energy": "Cu 48%, O 34%"}, {"frequency_cm-1": 83, "symmetry": "Ag", "relative_intensity": null, "raman_active": true, "kinetic_energy": "Cu 48%, O 34%"}, {"frequency_cm-1": 95, "symmetry": "Au (∥ b)", "relative_intensity": 0, "raman_active": false, "kinetic_energy": "Cu 67%, O 22%"}, {"frequency_cm-1": 96, "symmetry": "Bu (⊥ b)", "relative_intensity": 0, "raman_active": false, "kinetic_energy": "Cu 78%, O 19%"}, {"frequency_cm-1": 99, "symmetry": "Bg", "relative_intensity": null, "raman_active": true, "kinetic_energy": "Cu 89%"}, {"frequency_cm-1": 100, "symmetry": "Ag", "relative_intensity": null, "raman_active": true, "kinetic_energy": "Cu 42%, O 30%, Ni 20%"}, {"frequency_cm-1": 102, "symmetry": "Ag", "relative_intensity": null, "raman_active": true, "kinetic_energy": "Cu 68%, O 18%"}, {"frequency_cm-1": 109, "symmetry": "Bg", "relative_intensity": null, "raman_active": true, "kinetic_energy": "Cu 88%"}, {"frequency_cm-1": 111, "symmetry": "Au (∥ b)", "relative_intensity": 5, "raman_active": false, "kinetic_energy": "Cu 68%, O 19%"}, {"frequency_cm-1": 116, "symmetry": "Au (∥ b)", "relative_intensity": 0, "raman_active": false, "kinetic_energy": "Cu 88%"}, {"frequency_cm-1": 116, "symmetry": "Bu (⊥ b)", "relative_intensity": 0, "raman_active": false, "kinetic_energy": "Cu 80%, O 16%"}, {"frequency_cm-1": 117, "symmetry": "Bg", "relative_intensity": null, "raman_active": true, "kinetic_energy": "Cu 85%"}, {"frequency_cm-1": 122, "symmetry": "Ag", "relative_intensity": null, "raman_active": true, "kinetic_energy": "Cu 60%, O 26%"}, {"frequency_cm-1": 126, "symmetry": "Bu (⊥ b)", "relative_intensity": 0, "raman_active": false, "kinetic_energy": "Cu 88%"}, {"frequency_cm-1": 127, "symmetry": "Bu (⊥ b)", "relative_intensity": 2, "raman_active": false, "kinetic_energy": "Cu 86%"}, {"frequency_cm-1": 128, "symmetry": "Au (∥ b)", "relative_intensity": 3, "raman_active": false, "kinetic_energy": "Cu 60%, Ni 22%"}, {"frequency_cm-1": 133, "symmetry": "Bg", "relative_intensity": null, "raman_active": true, "kinetic_energy": "O 52%, Cu 23%, Ni 22%"}, {"frequency_cm-1": 133, "symmetry": "Ag", "relative_intensity": null, "raman_active": true, "kinetic_energy": "Cu 57%, O 24%"}, {"frequency_cm-1": 136, "symmetry": "Bg", "relative_intensity": null, "raman_active": true, "kinetic_energy": "Cu 52%, O 35%"}, {"frequency_cm-1": 137, "symmetry": "Au (∥ b)", "relative_intensity": 0, "raman_active": false, "kinetic_energy": "Cu 76%, O 17%"}, {"frequency_cm-1": 142, "symmetry": "Bu (⊥ b)", "relative_intensity": 0, "raman_active": false, "kinetic_energy": "Cu 50%, O 32%"}, {"frequency_cm-1": 145, "symmetry": "Ag", "relative_intensity": null, "raman_active": true, "kinetic_energy": "Cu 50%, O 40%"}, {"frequency_cm-1": 145, "symmetry": "Au (∥ b)", "relative_intensity": 0, "raman_active": false, "kinetic_energy": "Cu 41%, O 37%, Ni 15%"}, {"frequency_cm-1": 151, "symmetry": "Ag", "relative_intensity": null, "raman_active": true, "kinetic_energy": "O 60%, Cu 24%"}, {"frequency_cm-1": 152, "symmetry": "Bg", "relative_intensity": null, "raman_active": true, "kinetic_energy": "Cu 57%, O 25%"}, {"frequency_cm-1": 156, "symmetry": "Au (∥ b)", "relative_intensity": 0, "raman_active": false, "kinetic_energy": "Cu 44%, O 41%"}, {"frequency_cm-1": 158, "symmetry": "Bg", "relative_intensity": null, "raman_active": true, "kinetic_energy": "Cu 53%, O 33%"}, {"frequency_cm-1": 161, "symmetry": "Bu (⊥ b)", "relative_intensity": 0, "raman_active": false, "kinetic_energy": "Cu 46%, Ni 27%, O 23%"}, {"frequency_cm-1": 164, "symmetry": "Bg", "relative_intensity": null, "raman_active": true, "kinetic_energy": "Cu 48%, O 34%"}, {"frequency_cm-1": 165, "symmetry": "Bu (⊥ b)", "relative_intensity": 2, "raman_active": false, "kinetic_energy": "O 60%, Cu 22%"}, {"frequency_cm-1": 167, "symmetry": "Ag", "relative_intensity": null, "raman_active": true, "kinetic_energy": "Cu 60%, O 25%"}, {"frequency_cm-1": 168, "symmetry": "Au (∥ b)", "relative_intensity": 2, "raman_active": false, "kinetic_energy": "O 48%, Ni 34%"}, {"frequency_cm-1": 171, "symmetry": "Ag", "relative_intensity": null, "raman_active": true, "kinetic_energy": "Ni 33%, O 30%, Cu 30%"}, {"frequency_cm-1": 172, "symmetry": "Bu (⊥ b)", "relative_intensity": 0, "raman_active": false, "kinetic_energy": "O 37%, Ni 30%, Cu 18%"}, {"frequency_cm-1": 175, "symmetry": "Au (∥ b)", "relative_intensity": 0, "raman_active": false, "kinetic_energy": "O 44%, Ni 26%, Cu 18%"}, {"frequency_cm-1": 180, "symmetry": "Ag", "relative_intensity": null, "raman_active": true, "kinetic_energy": "O 45%, Ni 27%, Cu 16%"}, {"frequency_cm-1": 187, "symmetry": "Au (∥ b)", "relative_intensity": 1, "raman_active": false, "kinetic_energy": "O 61%, Cu 29%"}, {"frequency_cm-1": 188, "symmetry": "Bu (⊥ b)", "relative_intensity": 2, "raman_active": false, "kinetic_energy": "O 55%, Cu 36%"}, {"frequency_cm-1": 189, "symmetry": "Bg", "relative_intensity": null, "raman_active": true, "kinetic_energy": "Ni 36%, Cu 29%, O 27%"}, {"frequency_cm-1": 190, "symmetry": "Bg", "relative_intensity": null, "raman_active": true, "kinetic_energy": "Ni 54%, Cu 23%, O 20%"}, {"frequency_cm-1": 194, "symmetry": "Ag", "relative_intensity": null, "raman_active": true, "kinetic_energy": "O 41%, Cu 30%, Ni 19%"}, {"frequency_cm-1": 200, "symmetry": "Bg", "relative_intensity": null, "raman_active": true, "kinetic_energy": "Ni 47%, O 29%, Cu 21%"}, {"frequency_cm-1": 201, "symmetry": "Bu (⊥ b)", "relative_intensity": 2, "raman_active": false, "kinetic_energy": "Ni 47%, O 34%"}, {"frequency_cm-1": 206, "symmetry": "Bg", "relative_intensity": null, "raman_active": true, "kinetic_energy": "O 52%, Cu 28%"}, {"frequency_cm-1": 207, "symmetry": "Ag", "relative_intensity": null, "raman_active": true, "kinetic_energy": "O 48%, Cu 31%"}, {"frequency_cm-1": 211, "symmetry": "Bg", "relative_intensity": null, "raman_active": true, "kinetic_energy": "O 38%, Cu 33%, Ni 23%"}, {"frequency_cm-1": 213, "symmetry": "Ag", "relative_intensity": null, "raman_active": true, "kinetic_energy": "Cu 41%, O 28%, Ni 22%"}, {"frequency_cm-1": 214, "symmetry": "Au (∥ b)", "relative_intensity": 8, "raman_active": false, "kinetic_energy": "O 45%, Cu 29%"}, {"frequency_cm-1": 216, "symmetry": "Bu (⊥ b)", "relative_intensity": 8, "raman_active": false, "kinetic_energy": "O 52%, Cu 23%, Ni 16%"}, {"frequency_cm-1": 219, "symmetry": "Au (∥ b)", "relative_intensity": 12, "raman_active": false, "kinetic_energy": "O 41%, Cu 36%, Ni 17%"}, {"frequency_cm-1": 222, "symmetry": "Bu (⊥ b)", "relative_intensity": 0, "raman_active": false, "kinetic_energy": "O 45%, Cu 40%"}, {"frequency_cm-1": 223, "symmetry": "Bg", "relative_intensity": null, "raman_active": true, "kinetic_energy": "O 71%, Cu 19%"}, {"frequency_cm-1": 230, "symmetry": "Au (∥ b)", "relative_intensity": 0, "raman_active": false, "kinetic_energy": "Cu 48%, O 42%"}, {"frequency_cm-1": 231, "symmetry": "Bu (⊥ b)", "relative_intensity": 2, "raman_active": false, "kinetic_energy": "O 68%, P 19%", "motion": "shifts PO₄ groups"}, {"frequency_cm-1": 234, "symmetry": "Ag", "relative_intensity": null, "raman_active": true, "kinetic_energy": "Cu 37%, O 31%, Ni 25%"}, {"frequency_cm-1": 237, "symmetry": "Ag", "relative_intensity": null, "raman_active": true, "kinetic_energy": "O 78%"}, {"frequency_cm-1": 239, "symmetry": "Bg", "relative_intensity": null, "raman_active": true, "kinetic_energy": "O 55%, Cu 22%, P 21%", "motion": "shifts PO₄ groups"}, {"frequency_cm-1": 240, "symmetry": "Au (∥ b)", "relative_intensity": 16, "raman_active": false, "kinetic_energy": "O 51%, Cu 21%, Ni 16%"}, {"frequency_cm-1": 241, "symmetry": "Bu (⊥ b)", "relative_intensity": 2, "raman_active": false, "kinetic_energy": "O 56%, Cu 26%"}, {"frequency_cm-1": 247, "symmetry": "Au (∥ b)", "relative_intensity": 2, "raman_active": false, "kinetic_energy": "O 56%, Cu 17%, P 17%", "motion": "shifts PO₄ groups"}, {"frequency_cm-1": 247, "symmetry": "Bg", "relative_intensity": null, "raman_active": true, "kinetic_energy": "O 70%, Cu 19%"}, {"frequency_cm-1": 251, "symmetry": "Ag", "relative_intensity": null, "raman_active": true, "kinetic_energy": "O 51%, Cu 18%, Ni 17%"}, {"frequency_cm-1": 251, "symmetry": "Bu (⊥ b)", "relative_intensity": 16, "raman_active": false, "kinetic_energy": "O 52%, Cu 23%, Ni 16%"}, {"frequency_cm-1": 251, "symmetry": "Bg", "relative_intensity": null, "raman_active": true, "kinetic_energy": "O 61%, Cu 24%"}, {"frequency_cm-1": 257, "symmetry": "Bg", "relative_intensity": null, "raman_active": true, "kinetic_energy": "O 55%, Cu 29%, P 15%"}, {"frequency_cm-1": 262, "symmetry": "Bu (⊥ b)", "relative_intensity": 5, "raman_active": false, "kinetic_energy": "O 50%, Cu 31%"}, {"frequency_cm-1": 265, "symmetry": "Au (∥ b)", "relative_intensity": 4, "raman_active": false, "kinetic_energy": "O 41%, Ni 32%, Cu 15%"}, {"frequency_cm-1": 270, "symmetry": "Ag", "relative_intensity": null, "raman_active": true, "kinetic_energy": "O 59%, Cu 34%"}, {"frequency_cm-1": 270, "symmetry": "Au (∥ b)", "relative_intensity": 0, "raman_active": false, "kinetic_energy": "O 54%, Ni 25%"}, {"frequency_cm-1": 271, "symmetry": "Bu (⊥ b)", "relative_intensity": 14, "raman_active": false, "kinetic_energy": "O 48%, Ni 32%"}, {"frequency_cm-1": 273, "symmetry": "Bg", "relative_intensity": null, "raman_active": true, "kinetic_energy": "O 47%, Cu 23%, P 17%"}, {"frequency_cm-1": 275, "symmetry": "Ag", "relative_intensity": null, "raman_active": true, "kinetic_energy": "O 69%, Cu 20%", "motion": "turns PO₄ groups"}, {"frequency_cm-1": 279, "symmetry": "Au (∥ b)", "relative_intensity": 0, "raman_active": false, "kinetic_energy": "O 74%"}, {"frequency_cm-1": 282, "symmetry": "Bu (⊥ b)", "relative_intensity": 4, "raman_active": false, "kinetic_energy": "O 58%, Cu 29%"}, {"frequency_cm-1": 285, "symmetry": "Bg", "relative_intensity": null, "raman_active": true, "kinetic_energy": "O 59%, Cu 25%"}, {"frequency_cm-1": 288, "symmetry": "Ag", "relative_intensity": null, "raman_active": true, "kinetic_energy": "Cu 39%, O 39%, Ni 18%"}, {"frequency_cm-1": 291, "symmetry": "Bg", "relative_intensity": null, "raman_active": true, "kinetic_energy": "O 57%, P 16%"}, {"frequency_cm-1": 294, "symmetry": "Ag", "relative_intensity": null, "raman_active": true, "kinetic_energy": "O 46%, Cu 28%, P 22%"}, {"frequency_cm-1": 295, "symmetry": "Au (∥ b)", "relative_intensity": 1, "raman_active": false, "kinetic_energy": "O 75%, Cu 17%", "motion": "turns PO₄ groups"}, {"frequency_cm-1": 298, "symmetry": "Bu (⊥ b)", "relative_intensity": 17, "raman_active": false, "kinetic_energy": "O 63%, P 16%"}, {"frequency_cm-1": 299, "symmetry": "Au (∥ b)", "relative_intensity": 0, "raman_active": false, "kinetic_energy": "O 74%"}, {"frequency_cm-1": 309, "symmetry": "Ag", "relative_intensity": null, "raman_active": true, "kinetic_energy": "O 72%, Ni 20%", "motion": "turns PO₄ groups"}, {"frequency_cm-1": 309, "symmetry": "Bg", "relative_intensity": null, "raman_active": true, "kinetic_energy": "O 65%, P 15%"}, {"frequency_cm-1": 313, "symmetry": "Bu (⊥ b)", "relative_intensity": 9, "raman_active": false, "kinetic_energy": "O 69%, Ni 16%"}, {"frequency_cm-1": 345, "symmetry": "Au (∥ b)", "relative_intensity": 0, "raman_active": false, "kinetic_energy": "O 69%, Cu 28%", "motion": "stretches Cu–O"}, {"frequency_cm-1": 345, "symmetry": "Bg", "relative_intensity": null, "raman_active": true, "kinetic_energy": "O 72%, Cu 24%", "motion": "stretches Cu–O"}, {"frequency_cm-1": 349, "symmetry": "Ag", "relative_intensity": null, "raman_active": true, "kinetic_energy": "O 80%, Cu 17%", "motion": "stretches Cu–O"}, {"frequency_cm-1": 361, "symmetry": "Bu (⊥ b)", "relative_intensity": 2, "raman_active": false, "kinetic_energy": "O 75%, Cu 21%", "motion": "turns PO₄ groups"}, {"frequency_cm-1": 364, "symmetry": "Ag", "relative_intensity": null, "raman_active": true, "kinetic_energy": "O 63%, P 18%", "motion": "stretches Cu–O"}, {"frequency_cm-1": 367, "symmetry": "Au (∥ b)", "relative_intensity": 2, "raman_active": false, "kinetic_energy": "O 67%, P 18%", "motion": "stretches Cu–O"}, {"frequency_cm-1": 371, "symmetry": "Bg", "relative_intensity": null, "raman_active": true, "kinetic_energy": "O 64%, P 19%", "motion": "stretches Cu–O"}, {"frequency_cm-1": 378, "symmetry": "Bu (⊥ b)", "relative_intensity": 6, "raman_active": false, "kinetic_energy": "O 68%, P 19%"}, {"frequency_cm-1": 409, "symmetry": "Bg", "relative_intensity": null, "raman_active": true, "kinetic_energy": "O 85%", "motion": "stretches Cu–O"}, {"frequency_cm-1": 414, "symmetry": "Ag", "relative_intensity": null, "raman_active": true, "kinetic_energy": "O 87%", "motion": "stretches Cu–O"}, {"frequency_cm-1": 415, "symmetry": "Bu (⊥ b)", "relative_intensity": 2, "raman_active": false, "kinetic_energy": "O 88%", "motion": "bends PO₄ groups"}, {"frequency_cm-1": 417, "symmetry": "Au (∥ b)", "relative_intensity": 3, "raman_active": false, "kinetic_energy": "O 90%", "motion": "bends PO₄ groups"}, {"frequency_cm-1": 417, "symmetry": "Bg", "relative_intensity": null, "raman_active": true, "kinetic_energy": "O 91%", "motion": "bends PO₄ groups"}, {"frequency_cm-1": 420, "symmetry": "Bu (⊥ b)", "relative_intensity": 5, "raman_active": false, "kinetic_energy": "O 91%", "motion": "bends PO₄ groups"}, {"frequency_cm-1": 429, "symmetry": "Ag", "relative_intensity": null, "raman_active": true, "kinetic_energy": "O 91%", "motion": "bends PO₄ groups"}, {"frequency_cm-1": 434, "symmetry": "Au (∥ b)", "relative_intensity": 8, "raman_active": false, "kinetic_energy": "O 85%", "motion": "stretches Cu–O"}, {"frequency_cm-1": 439, "symmetry": "Ag", "relative_intensity": null, "raman_active": true, "kinetic_energy": "O 89%", "motion": "bends PO₄ groups"}, {"frequency_cm-1": 440, "symmetry": "Bg", "relative_intensity": null, "raman_active": true, "kinetic_energy": "O 89%", "motion": "bends PO₄ groups"}, {"frequency_cm-1": 450, "symmetry": "Au (∥ b)", "relative_intensity": 0, "raman_active": false, "kinetic_energy": "O 88%", "motion": "bends PO₄ groups"}, {"frequency_cm-1": 452, "symmetry": "Bu (⊥ b)", "relative_intensity": 0, "raman_active": false, "kinetic_energy": "O 85%", "motion": "stretches Cu–O"}, {"frequency_cm-1": 470, "symmetry": "Bg", "relative_intensity": null, "raman_active": true, "kinetic_energy": "O 93%", "motion": "bends PO₄ groups"}, {"frequency_cm-1": 473, "symmetry": "Bu (⊥ b)", "relative_intensity": 4, "raman_active": false, "kinetic_energy": "O 87%", "motion": "bends PO₄ groups"}, {"frequency_cm-1": 477, "symmetry": "Au (∥ b)", "relative_intensity": 0, "raman_active": false, "kinetic_energy": "O 88%", "motion": "bends PO₄ groups"}, {"frequency_cm-1": 477, "symmetry": "Ag", "relative_intensity": null, "raman_active": true, "kinetic_energy": "O 90%", "motion": "bends PO₄ groups"}, {"frequency_cm-1": 479, "symmetry": "Ag", "relative_intensity": null, "raman_active": true, "kinetic_energy": "O 96%", "motion": "bends PO₄ groups"}, {"frequency_cm-1": 487, "symmetry": "Au (∥ b)", "relative_intensity": 0, "raman_active": false, "kinetic_energy": "O 93%", "motion": "bends PO₄ groups"}, {"frequency_cm-1": 490, "symmetry": "Bu (⊥ b)", "relative_intensity": 3, "raman_active": false, "kinetic_energy": "O 94%", "motion": "bends PO₄ groups"}, {"frequency_cm-1": 494, "symmetry": "Bg", "relative_intensity": null, "raman_active": true, "kinetic_energy": "O 94%", "motion": "bends PO₄ groups"}, {"frequency_cm-1": 527, "symmetry": "Bu (⊥ b)", "relative_intensity": 22, "raman_active": false, "kinetic_energy": "O 77%, P 21%", "motion": "bends PO₄ groups"}, {"frequency_cm-1": 530, "symmetry": "Bg", "relative_intensity": null, "raman_active": true, "kinetic_energy": "O 83%", "motion": "stretches Cu–O"}, {"frequency_cm-1": 531, "symmetry": "Ag", "relative_intensity": null, "raman_active": true, "kinetic_energy": "O 85%", "motion": "stretches Cu–O"}, {"frequency_cm-1": 532, "symmetry": "Au (∥ b)", "relative_intensity": 0, "raman_active": false, "kinetic_energy": "O 82%, P 16%", "motion": "bends PO₄ groups"}, {"frequency_cm-1": 538, "symmetry": "Bu (⊥ b)", "relative_intensity": 25, "raman_active": false, "kinetic_energy": "O 85%", "motion": "stretches Cu–O"}, {"frequency_cm-1": 539, "symmetry": "Ag", "relative_intensity": null, "raman_active": true, "kinetic_energy": "O 74%, P 23%", "motion": "bends PO₄ groups"}, {"frequency_cm-1": 545, "symmetry": "Au (∥ b)", "relative_intensity": 11, "raman_active": false, "kinetic_energy": "O 78%", "motion": "stretches Cu–O"}, {"frequency_cm-1": 546, "symmetry": "Bg", "relative_intensity": null, "raman_active": true, "kinetic_energy": "O 76%, P 19%", "motion": "bends PO₄ groups"}, {"frequency_cm-1": 556, "symmetry": "Bu (⊥ b)", "relative_intensity": 24, "raman_active": false, "kinetic_energy": "O 82%", "motion": "stretches Cu–O"}, {"frequency_cm-1": 561, "symmetry": "Au (∥ b)", "relative_intensity": 5, "raman_active": false, "kinetic_energy": "O 75%, P 19%", "motion": "bends PO₄ groups"}, {"frequency_cm-1": 567, "symmetry": "Au (∥ b)", "relative_intensity": 0, "raman_active": false, "kinetic_energy": "O 84%", "motion": "stretches Cu–O"}, {"frequency_cm-1": 568, "symmetry": "Ag", "relative_intensity": null, "raman_active": true, "kinetic_energy": "O 72%, P 27%", "motion": "bends PO₄ groups"}, {"frequency_cm-1": 570, "symmetry": "Bg", "relative_intensity": null, "raman_active": true, "kinetic_energy": "O 74%, P 23%", "motion": "bends PO₄ groups"}, {"frequency_cm-1": 570, "symmetry": "Bu (⊥ b)", "relative_intensity": 4, "raman_active": false, "kinetic_energy": "O 79%, P 17%", "motion": "bends PO₄ groups"}, {"frequency_cm-1": 583, "symmetry": "Bg", "relative_intensity": null, "raman_active": true, "kinetic_energy": "O 76%, P 20%", "motion": "bends PO₄ groups"}, {"frequency_cm-1": 587, "symmetry": "Ag", "relative_intensity": null, "raman_active": true, "kinetic_energy": "O 77%, P 20%", "motion": "bends PO₄ groups"}, {"frequency_cm-1": 590, "symmetry": "Au (∥ b)", "relative_intensity": 7, "raman_active": false, "kinetic_energy": "O 76%, P 21%", "motion": "bends PO₄ groups"}, {"frequency_cm-1": 592, "symmetry": "Ag", "relative_intensity": null, "raman_active": true, "kinetic_energy": "O 80%, P 18%", "motion": "bends PO₄ groups"}, {"frequency_cm-1": 595, "symmetry": "Bu (⊥ b)", "relative_intensity": 17, "raman_active": false, "kinetic_energy": "O 79%, P 19%", "motion": "bends PO₄ groups"}, {"frequency_cm-1": 599, "symmetry": "Bg", "relative_intensity": null, "raman_active": true, "kinetic_energy": "O 79%, P 19%", "motion": "bends PO₄ groups"}, {"frequency_cm-1": 600, "symmetry": "Au (∥ b)", "relative_intensity": 9, "raman_active": false, "kinetic_energy": "O 72%, P 22%", "motion": "bends PO₄ groups"}, {"frequency_cm-1": 600, "symmetry": "Bu (⊥ b)", "relative_intensity": 3, "raman_active": false, "kinetic_energy": "O 78%, P 17%", "motion": "bends PO₄ groups"}, {"frequency_cm-1": 604, "symmetry": "Bu (⊥ b)", "relative_intensity": 12, "raman_active": false, "kinetic_energy": "O 79%, P 17%", "motion": "bends PO₄ groups"}, {"frequency_cm-1": 604, "symmetry": "Ag", "relative_intensity": null, "raman_active": true, "kinetic_energy": "O 79%, P 17%", "motion": "bends PO₄ groups"}, {"frequency_cm-1": 607, "symmetry": "Au (∥ b)", "relative_intensity": 2, "raman_active": false, "kinetic_energy": "O 81%, P 16%", "motion": "bends PO₄ groups"}, {"frequency_cm-1": 608, "symmetry": "Bg", "relative_intensity": null, "raman_active": true, "kinetic_energy": "O 87%", "motion": "bends PO₄ groups"}, {"frequency_cm-1": 610, "symmetry": "Ag", "relative_intensity": null, "raman_active": true, "kinetic_energy": "O 77%, P 19%", "motion": "bends PO₄ groups"}, {"frequency_cm-1": 612, "symmetry": "Bu (⊥ b)", "relative_intensity": 10, "raman_active": false, "kinetic_energy": "O 79%, P 18%", "motion": "bends PO₄ groups"}, {"frequency_cm-1": 612, "symmetry": "Au (∥ b)", "relative_intensity": 0, "raman_active": false, "kinetic_energy": "O 83%", "motion": "bends PO₄ groups"}, {"frequency_cm-1": 617, "symmetry": "Bg", "relative_intensity": null, "raman_active": true, "kinetic_energy": "O 78%, P 16%", "motion": "bends PO₄ groups"}, {"frequency_cm-1": 628, "symmetry": "Ag", "relative_intensity": null, "raman_active": true, "kinetic_energy": "O 87%", "motion": "stretches Cu–O"}, {"frequency_cm-1": 630, "symmetry": "Bg", "relative_intensity": null, "raman_active": true, "kinetic_energy": "O 86%", "motion": "stretches Cu–O"}, {"frequency_cm-1": 912, "symmetry": "Ag", "relative_intensity": null, "raman_active": true, "kinetic_energy": "O 72%, P 28%", "motion": "stretches P–O"}, {"frequency_cm-1": 913, "symmetry": "Bu (⊥ b)", "relative_intensity": 29, "raman_active": false, "kinetic_energy": "O 80%, P 20%", "motion": "stretches P–O"}, {"frequency_cm-1": 916, "symmetry": "Au (∥ b)", "relative_intensity": 39, "raman_active": false, "kinetic_energy": "O 76%, P 24%", "motion": "stretches P–O"}, {"frequency_cm-1": 926, "symmetry": "Bg", "relative_intensity": null, "raman_active": true, "kinetic_energy": "O 88%", "motion": "stretches P–O"}, {"frequency_cm-1": 938, "symmetry": "Au (∥ b)", "relative_intensity": 20, "raman_active": false, "kinetic_energy": "O 80%, P 20%", "motion": "stretches P–O"}, {"frequency_cm-1": 944, "symmetry": "Bg", "relative_intensity": null, "raman_active": true, "kinetic_energy": "O 85%", "motion": "stretches P–O"}, {"frequency_cm-1": 948, "symmetry": "Bu (⊥ b)", "relative_intensity": 56, "raman_active": false, "kinetic_energy": "O 72%, P 28%", "motion": "stretches P–O"}, {"frequency_cm-1": 950, "symmetry": "Ag", "relative_intensity": null, "raman_active": true, "kinetic_energy": "O 71%, P 28%", "motion": "stretches P–O"}, {"frequency_cm-1": 964, "symmetry": "Bu (⊥ b)", "relative_intensity": 64, "raman_active": false, "kinetic_energy": "O 83%, P 17%", "motion": "stretches P–O"}, {"frequency_cm-1": 969, "symmetry": "Au (∥ b)", "relative_intensity": 9, "raman_active": false, "kinetic_energy": "O 76%, P 24%", "motion": "stretches P–O"}, {"frequency_cm-1": 979, "symmetry": "Ag", "relative_intensity": null, "raman_active": true, "kinetic_energy": "O 84%, P 16%", "motion": "stretches P–O"}, {"frequency_cm-1": 981, "symmetry": "Ag", "relative_intensity": null, "raman_active": true, "kinetic_energy": "O 81%, P 19%", "motion": "stretches P–O"}, {"frequency_cm-1": 983, "symmetry": "Au (∥ b)", "relative_intensity": 43, "raman_active": false, "kinetic_energy": "O 79%, P 20%", "motion": "stretches P–O"}, {"frequency_cm-1": 990, "symmetry": "Bu (⊥ b)", "relative_intensity": 42, "raman_active": false, "kinetic_energy": "O 77%, P 23%", "motion": "stretches P–O"}, {"frequency_cm-1": 997, "symmetry": "Bu (⊥ b)", "relative_intensity": 100, "raman_active": false, "kinetic_energy": "O 63%, P 37%", "motion": "stretches P–O antisymmetrically"}, {"frequency_cm-1": 997, "symmetry": "Bg", "relative_intensity": null, "raman_active": true, "kinetic_energy": "O 74%, P 26%", "motion": "stretches P–O antisymmetrically"}, {"frequency_cm-1": 1008, "symmetry": "Bg", "relative_intensity": null, "raman_active": true, "kinetic_energy": "O 63%, P 37%", "motion": "stretches P–O antisymmetrically"}, {"frequency_cm-1": 1011, "symmetry": "Ag", "relative_intensity": null, "raman_active": true, "kinetic_energy": "O 62%, P 38%", "motion": "stretches P–O antisymmetrically"}, {"frequency_cm-1": 1015, "symmetry": "Au (∥ b)", "relative_intensity": 5, "raman_active": false, "kinetic_energy": "O 62%, P 37%", "motion": "stretches P–O antisymmetrically"}, {"frequency_cm-1": 1017, "symmetry": "Bg", "relative_intensity": null, "raman_active": true, "kinetic_energy": "O 68%, P 32%", "motion": "stretches P–O antisymmetrically"}, {"frequency_cm-1": 1022, "symmetry": "Bu (⊥ b)", "relative_intensity": 83, "raman_active": false, "kinetic_energy": "O 62%, P 38%", "motion": "stretches P–O antisymmetrically"}, {"frequency_cm-1": 1030, "symmetry": "Au (∥ b)", "relative_intensity": 3, "raman_active": false, "kinetic_energy": "O 61%, P 38%", "motion": "stretches P–O antisymmetrically"}, {"frequency_cm-1": 1035, "symmetry": "Ag", "relative_intensity": null, "raman_active": true, "kinetic_energy": "O 65%, P 35%", "motion": "stretches P–O antisymmetrically"}, {"frequency_cm-1": 1049, "symmetry": "Bg", "relative_intensity": null, "raman_active": true, "kinetic_energy": "O 61%, P 39%", "motion": "stretches P–O antisymmetrically"}, {"frequency_cm-1": 1064, "symmetry": "Ag", "relative_intensity": null, "raman_active": true, "kinetic_energy": "O 59%, P 41%", "motion": "stretches P–O antisymmetrically"}, {"frequency_cm-1": 1072, "symmetry": "Bu (⊥ b)", "relative_intensity": 38, "raman_active": false, "kinetic_energy": "O 59%, P 41%", "motion": "stretches P–O antisymmetrically"}, {"frequency_cm-1": 1075, "symmetry": "Au (∥ b)", "relative_intensity": 16, "raman_active": false, "kinetic_energy": "O 59%, P 41%", "motion": "stretches P–O antisymmetrically"}, {"frequency_cm-1": 1080, "symmetry": "Bg", "relative_intensity": null, "raman_active": true, "kinetic_energy": "O 58%, P 42%", "motion": "stretches P–O antisymmetrically"}, {"frequency_cm-1": 1103, "symmetry": "Ag", "relative_intensity": null, "raman_active": true, "kinetic_energy": "O 64%, P 36%", "motion": "stretches P–O antisymmetrically"}, {"frequency_cm-1": 1118, "symmetry": "Au (∥ b)", "relative_intensity": 67, "raman_active": false, "kinetic_energy": "O 63%, P 36%", "motion": "stretches P–O antisymmetrically"}, {"frequency_cm-1": 1121, "symmetry": "Bg", "relative_intensity": null, "raman_active": true, "kinetic_energy": "O 63%, P 37%", "motion": "stretches P–O antisymmetrically"}, {"frequency_cm-1": 1150, "symmetry": "Bu (⊥ b)", "relative_intensity": 8, "raman_active": false, "kinetic_energy": "O 62%, P 38%", "motion": "stretches P–O antisymmetrically"}]}, "ground_state": {"method": "r²SCAN+U", "program": "dft", "energy_above_hull_meV_per_atom": 5, "magnetic_order": "antiferromagnetic"}, "notes_on_the_results": {"notes": ["The second strongest line, at 1022 cm⁻¹, is 83% as strong as the strongest, so a small error could make them change places.", "The Born charges, as means over directions and each element's atoms, are 2.07 for Cu, 2.36 for Ni, 3.82 for P and −1.80 for O. A line's dipole needn't follow from the mean Born charges, since their principal values run from 1.18 to 2.80 for Cu, from 3.05 to 4.51 for P and from −3.20 to −0.98 for O.", "The remaining notes are on the crystal's structure and ground state.", "The crystal has moments on Cu, which has no U, and in our tests on such compounds the gap in r²SCAN+U was typically a third of HSE06's."]}, "run_times": {"this_property": ["r²SCAN+U finite-difference Γ-point phonons with their ground state (60 atoms, 40 k-points, spin-polarised): 6.6 h on 16 vCPUs (Intel Xeon).", "r²SCAN+U single point with Berry-phase polarisation, 91 runs (60 atoms, 100 k-points, spin-polarised): 96 s to 16 min each on 16 vCPUs, summing to 10 h.", "HSE06 single point (60 atoms, 16 k-points, spin-polarised): 5.4 min on 16 vCPUs (Intel Xeon).", "HSE06 DFPT permittivity and Born charges with their ground state (60 atoms, 16 k-points, further k-points of its own for the field's response, spin-polarised): 55 min on 32 vCPUs (Intel Xeon).", "Together these used 298 vCPU-hours."]}}